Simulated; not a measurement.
{"formula": "Ag6SbBr12", "space_group": "R-3", "property": "electric field gradients and quadrupole couplings", "method": {"name": "r²SCAN+rVV10", "program": "dft", "known_error": "In our tests on 74 crystals, 83 quadrupole couplings of various elements lay typically 10% from the measured ones, and within 25% four times in five, though small ones can be far off."}, "notes": ["The gradients are for atoms at rest. Vzz is the tensor's principal value of largest size. A coupling is the size of eQVzz/h, for the isotope's tabulated quadrupole moment Q (Stone, IAEA, INDC(NDS)-0833, 2021). A site's number counts its element's sites in the structure's order.", "Spin–orbit coupling is left out, which can move the gradients at and beside Sb. In our tests it moved some heavy elements' by next to nothing, and Bi's in Bi₂Se₃ by over half."], "caution": "Some of these results are doubtful; see the notes after them.", "structure": {"cell": {"a": 11.816, "c": 13.076}, "sites": [["Ag", "18f", 0.0222, 0.2615, 0.6568], ["Sb", "3a", 0, 0, 0], ["Br", "18f", 0.0079, 0.1895, 0.3776], ["Br", "18f", 0.0007, 0.186, 0.874]], "relaxed_in": "r²SCAN+rVV10", "starting_structure": "a calculated one from the Alexandria database"}, "values": {"sites": {"Ag": {"Vzz_1e21_V_per_m2": 4.38, "asymmetry": 0.38}, "Sb": {"Vzz_1e21_V_per_m2": 1.49, "asymmetry": 0.0, "isotope": "121Sb", "quadrupole_coupling_size_MHz": 19.6, "highest_NQR_line_MHz": 5.88}, "Br1": {"Vzz_1e21_V_per_m2": -30.5, "asymmetry": 0.79, "Vzz_axis": "at 79° to its shortest bond (to Ag)", "isotope": "79Br", "quadrupole_coupling_size_MHz": 228, "highest_NQR_line_MHz": 125}, "Br2": {"Vzz_1e21_V_per_m2": 28.2, "asymmetry": 0.97, "isotope": "79Br", "quadrupole_coupling_size_MHz": 211, "highest_NQR_line_MHz": 121}}}, "ground_state": {"method": "r²SCAN+rVV10", "program": "dft", "energy_above_hull_meV_per_atom": 40, "magnetic_order": "none"}, "notes_on_the_results": {"notes": ["By Löwdin's projections, Br1's p orbital along the axis of Vzz holds 1.96 electrons, and the two across it 1.74 each on average; Br2's p orbital along the axis of Vzz holds 1.61 electrons, and the two across it 1.89 each on average. These counts move charge from anions to cations, so they compare only between sites with like neighbours, and to about 0.03 electron. In our tests such counts followed large changes of a gradient, but not always those of about 10%.", "At Ag and Sb, a coarser mesh of k-points may change the gradient by up to a quarter, or by 0.04 × 10²¹ V/m² where it is small.", "Where the asymmetry is near 1, Vzz's sign and axis say little.", "The remaining notes are on the crystal's structure and ground state.", "The crystal's relaxation moved far from the starting structure.", "The crystal's strongest bonds, judged by their lengths, formed layers before its relaxation, and now form a three-dimensional network.", "By the formula's charges, there are holes on its Ag or its anions, which r²SCAN+rVV10 may spread too far. So the real crystal may have moments or a gap, as most other salts with such holes do in our calculations."]}, "run_times": {"this_property": ["r²SCAN+rVV10 single point with electric field gradients, 2 runs (19 atoms): 24 s (196 k-points) and 38 s (432 k-points) on 16 vCPUs (Intel Xeon).", "r²SCAN+rVV10 single point (19 atoms, 196 k-points): 12 s on 16 vCPUs (AMD EPYC).", "Together these used 20 vCPU-minutes."]}}